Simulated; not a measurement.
{"film": "amorphous In–Ga–Zn oxide (In:Ga:Zn = 1:3:2)", "defect": "one added F", "series": "Added F atoms in amorphous In–Ga–Zn oxide (In:Ga:Zn = 1:3:2), from site to site", "method": "Plane-wave PAW DFT in our DFT code, at the one k-point (¼, ¼, ¼) and at the film's own fixed lattice. r²SCAN found the structures, with the middle of a smooth cutoff at 330 eV in the searches and then at 540 eV. HSE06, DD-PBE0 and HISS are single points at those structures, at 510 eV. DD-PBE0 has 1/ε∞ = 0.294 of exact exchange, by the film's calculated ε∞, and HISS is a double range-separated hybrid. An even number of electrons was relaxed without spin, and then tested for a lower magnetic state in r²SCAN, but not in the hybrids. \"HSE06, relaxed\" is no single point, but has each structure converged again in HSE06. At each charge DFT relaxed starting structures about the site. Where a first round of those gave a form of the wanted sort, with an even number of electrons, a learned potential proposed more. The lowest form of that sort was taken, which needn't be the lowest in the cell. Where hops were searched, it then settled, step by step, into any lower minimum that it reaches with its charge kept, either over less than 0.2 eV or, if that minimum is no hop away, by a way no higher than its lowest hop. The film wasn't annealed about it. Only the ion F⁻ was searched, between the film's atoms or in the place of an O that it pushes out. The first starts lay within about 3.5 Å of the chosen O, and were followed wherever they relaxed to. A formation energy has the Fermi level at the same method's conduction edge, counts F from ½F₂ at rest, and has Kumagai and Oba's correction for a charge's images. The edges are from a 2×2×2 mesh through Γ. Electrons that spread over more than a quarter of the atoms are the band's, and give no value. Atoms' charges and spins, lengths and harmonic wavenumbers are r²SCAN's, the last with all but the defect's own atoms held. A free energy adds the ideal gases, those atoms' modes and an O₂'s spin states, less the chosen O's three modes for each O of the film that those atoms include or replace, and no other change in the film's vibrations or edges. To see whether the glass itself had relaxed, each of r²SCAN's forms was undone and relaxed, which can miss a gain. A form one hop away wasn't, and may include one. It's the end of a hop that was recorded, and others may end lower. In, Ga and Zn count as bonded to O, F or N within 2.65, 2.35 and 2.5 Å, and to Cl within 0.35 more. Two anions are bonded within 2.1 Å, or 2.3 with Cl. A metal's count of O leaves out an added O₂. Its bond to O is broken or made if it passes that length by 0.15 Å on both sides. Coordinates are in Å from the middle of the defect's anions, or from the O that has most of a lone hole, as are a form's distances to the chosen site and to other forms. The film's change leaves out any atom that is added or taken out, with its bonds.", "film's_making": "The film is modelled by 8 cubic, periodic and stoichiometric cells of 168 atoms, with no surface and no hydrogen of their own. A learned potential cooled each from a melt, at 10 K/ps from 1,900 to 700 K, at no pressure. r²SCAN relaxed the cells to zero pressure, though a cube keeps a shear stress of about 1 GPa, and aged them: it put a vacancy (neutral, and +2) or a proton at each O, or a hydride beside each metal atom, relaxed, undid that and relaxed again, and kept any form that was over 0.04 eV lower with no O–O or metal–metal bond. A wider search can still find lower ones. A sputtered or ALD film isn't made so, and its structure may differ.", "known_errors": "At 30 sites of ten such defects in three compositions, r²SCAN's search was repeated with up to twice the starts and other random shakes. Of their 55 forms, 51 kept their energy within 0.05 eV. The other four differed by 0.3 to 0.5 eV (20 to 35% of r²SCAN's mean gap), two each way, so a search can miss a lower form. In cells four times as large, relaxed again in r²SCAN at the lower cutoff and with no new search, 55 formation energies moved by 0.13 eV, and 39 levels by 0.12 (root mean squares; both about 9% of that gap). Those of charged added O, of two holes and of two trapped electrons moved by up to 0.5. At the same structures, 16 r²SCAN levels differed in VASP by 0.04 eV, and 47 formation energies by 0.08 (root mean squares; 3 and 6% of that gap).", "lab_check": "No energy or level of this defect in an amorphous film was compared with a measurement, so those and their trends with composition are unchecked. In crystals, the enthalpies of making ZnF₂ and GaF₃ from their metals' oxides and F₂, with O₂ given off, were compared with measured ones, at 298 K and with r²SCAN's harmonic modes. HSE06's were 2.5% off (0.05 eV for each F; a root mean square), within our bar of 0.2 eV, r²SCAN's and DD-PBE0's 3%, and HISS's 6%. HSE06's gap of amorphous InGaZnO₄ is 21% under measured ones, and DD-PBE0's and HISS's are 8 to 9% over.", "cell": {"atoms": "In12 Ga36 Zn24 O96", "side_Å": 12.82, "film's_density_g/cm³": 5.48}, "site": "cell 1, site 116, an O that was chosen at random, apart from its cell's others", "cell's_gap_eV": {"r²SCAN": 1.62, "HSE06": 2.77, "DD-PBE0": 3.9, "HISS": 3.68, "HSE06, relaxed": 2.83}, "calculated_static_permittivity_in_the_correction": 11.3, "charges": [{"charge": "−1", "starting_structures": "45", "it_is": "a fluoride ion", "its_anions": [{"atom": "F", "its_metals_(and_how_many_O_each_has)": "Zn at 2.07 Å (3 O), Ga at 2.09 Å (4 O), Zn at 2.24 Å (4 O)", "Bader_charge_e": -0.81}], "from_the_chosen_site_Å": 3.99, "film's_change": {"furthest_move": "O by 1.30 Å", "move_over_0.5_Å": "2 O", "bonds_broken": "1 In–O, 1 Ga–O and 1 Zn–O", "bonds_made": "1 Ga–O and 1 Zn–O"}, "atoms_within_3.5_Å_xyz": "F 0.00 0.00 0.00; Zn 0.70 -0.07 -1.94; Ga -2.05 0.17 0.34; Zn 0.32 -0.85 2.05; O -1.75 -0.75 1.92; O -2.33 -0.99 -1.04; O -2.07 1.90 -0.61; O -0.60 1.62 2.31; O 2.47 0.65 -1.65; O 1.18 -1.91 -2.12; O 1.18 -2.53 1.44; Zn -1.06 2.87 0.88; O -0.41 0.97 -3.10; In 1.14 -3.11 -0.50; O 2.20 -0.36 2.60", "its_own_atoms'_wavenumbers_cm⁻¹": [331, 249, 176], "formation_energy_eV": {"r²SCAN": -3.47, "HSE06": -3.53, "DD-PBE0": -4.1, "HISS": -4.24, "HSE06, relaxed": -3.56}, "of_which_the_images'_correction_in_r²SCAN_eV": 0.11, "to_add_for_a_free_energy_eV": {"against": "1 bar of F₂", "100 °C": 0.31}}], "note_on_the_runs": "A run of rough relaxations has up to four, with the time of all and the steps of the longest.", "run_times": ["rough r²SCAN relaxations of a search, in our DFT code, 13 runs (168 to 169 atoms): 230 to 1,547 s each on 4 vCPUs (AMD EPYC, Intel Xeon).", "relaxations with a learned potential, and not DFT (169 atoms): 6 s on one shared H100.", "r²SCAN relaxation and single point, in our DFT code (169 atoms): 364 s on 8 vCPUs (Intel Xeon).", "single points in HSE06, DD-PBE0, HISS, with the search for lower states, in our DFT code (169 atoms): 57 s on one H100.", "HSE06 relaxation and single point, in our DFT code (169 atoms): 22 s on one H100.", "r²SCAN force constants by finite differences, in our DFT code (169 atoms): 358 s on 8 vCPUs (Intel Xeon).", "the molecule F₂ in each method, with its modes, in our DFT code (2 atoms): 341 s on 8 vCPUs (Intel Xeon).", "r²SCAN force constants by finite differences, in our DFT code (168 atoms): 12 s on one H200.", "rough r²SCAN relaxations of a search, in our DFT code (168 atoms): 8 s on one H200.", "r²SCAN relaxation and single point, in our DFT code (168 atoms): 15 s on one H200.", "single points in HSE06, DD-PBE0, HISS, with the search for lower states, in our DFT code (168 atoms): 44 s on one H200.", "HSE06 relaxation and single point, in our DFT code (168 atoms): 25 s on one H200.", "single points in r²SCAN, HSE06, DD-PBE0, HISS, with the search for lower states, in our DFT code (168 atoms): 123 s on one H200.", "single points in HSE06, with the search for lower states, in our DFT code (168 atoms): 35 s on one H200."]}